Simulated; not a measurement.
{"formula": "RuTe2", "space_group": "Pnnm", "property": "elastic stiffness", "method": {"name": "r²SCAN, from the stresses under strains of about 1% with the atoms relaxed, at 0 K", "program": "dft", "known_error": "In our tests of r²SCAN on semiconductors and insulators without moments, the bulk modulus was typically 6% from the measured one (167 crystals), and the shear modulus 4%, mostly too high (57)."}, "notes": ["The constants are the independent ones, in Voigt's notation, with x along a and y in the plane of a and b.", "The first three moduli are a polycrystal's, as Hill's means of Reuss's and Voigt's bounds, and they give the sound speeds and the Debye temperature. The hydrostatic bulk modulus is a single crystal's, in the limit of zero pressure. The minimum conductivity is Cahill's estimate of what vibrations alone would carry in the same solid fully disordered, at high temperature, and isn't the crystal's.", "An elastically stable crystal can still have unstable vibrations.", "The values leave out spin–orbit coupling."], "caution": "The crystal's structure or ground state is in some doubt; see the notes after the results.", "values": {"bulk_modulus_GPa": 115, "shear_modulus_GPa": 75.7, "young_modulus_GPa": 186, "poisson_ratio": 0.23, "elastically_stable": true, "elastic_constants_GPa": {"C11": 184, "C12": 58.3, "C13": 85.0, "C22": 257, "C23": 49.0, "C33": 209, "C44": 53.5, "C55": 85.9, "C66": 101}, "density_g_per_cm3": 8.53, "hydrostatic_bulk_modulus_GPa": 115, "bulk_modulus_bounds_GPa": [115, 115], "shear_modulus_bounds_GPa": [72.7, 78.6], "universal_anisotropy_index": 0.41, "bulk_over_shear_modulus": 1.52, "young_moduli_along_x_y_z_GPa": [144, 236, 168], "linear_compressibilities_along_x_y_z_per_TPa": [3.29, 2.6, 2.84], "longitudinal_sound_speed_km_per_s": 5.03, "transverse_sound_speed_km_per_s": 2.98, "mean_sound_speed_km_per_s": 3.3, "debye_temperature_K": 345, "minimum_lattice_thermal_conductivity_W_per_m_K": 0.75}, "measured": ["Measured on RuTe2 (pyrite, Pa-3): density 9.066 g/cm³."], "structure": {"cell": {"a": 5.334, "b": 6.441, "c": 4.039}, "sites": [["Ru", "2a", 0, 0, 0], ["Te", "4g", 0.2196, 0.3671, 0]], "relaxed_in": "r²SCAN", "starting_structure": "a measured one from the Crystallography Open Database"}, "ground_state": {"method": "r²SCAN", "program": "dft", "energy_above_hull_meV_per_atom": 0, "magnetic_order": "none"}, "notes_on_the_results": {"notes": ["The remaining notes are on the crystal's structure and ground state.", "Without spin–orbit coupling, a narrow gap in r²SCAN of a compound of Sb, Te, Hg or Tl can be too wide as well as too narrow."]}, "run_times": {"this_property": ["r²SCAN relaxation in a fixed cell for the elastic constants, 6 runs (6 atoms, 360 k-points): from 10 s (3 steps) to 14 s (4 steps) on 16 vCPUs (AMD EPYC), summing to 71 s."]}}